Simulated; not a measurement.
{"formula": "TcClF3", "space_group": "Cmmm", "property": "relaxed structure and formation energy", "method": {"name": "r²SCAN+rVV10", "program": "dft", "known_error": "On crystals of molecules or chains in our tests, it missed measured formation enthalpies by 0.07 eV per atom and volumes by 3% on average; but in 131 F-rich crystals, r²SCAN+rVV10, mostly without a U, made every volume smaller than the measured one, by 6% on average. Its competing phases and elements may have used any of our builds. Put on one zero, their energies agreed within 0.13 meV per atom in nine of ten, but about one magnetic run in fifty ended in another state."}, "notes": ["The hull is built from a list of measured and predicted phases of these elements, in the same method. Most of those were relaxed by a learned potential and then loosely by DFT, which in a few left the potential's cell as it was.", "In our tests the cohesive energies of 22 transition metals missed by 0.4 eV per atom on average, and a compound carries its elements' errors in proportion.", "The density takes Tc's mass number as 98.", "A label such as F1 counts that element's sites, in the structure's order.", "The formation energy is relative to hcp Tc, Cl₂ molecules and F₂ molecules.", "Our list of phases has no other structure of this formula, so none was compared.", "Technetium has no stable isotope, so this crystal is radioactive.", "Without a U, the gap in r²SCAN+rVV10 of a compound with moments on an open d shell can be several times too narrow.", "r²SCAN+rVV10 can choose the wrong magnetic order, or give one to a crystal that really has none."], "structure": {"cell": {"a": 7.287, "b": 7.357, "c": 6.018}, "sites": [["Tc", "4k", 0, 0, 0.2331], ["Cl", "4g", 0.2506, 0, 0], ["F", "4h", 0.1702, 0, 0.5], ["F", "8n", 0, 0.2561, 0.2504]], "relaxed_in": "r²SCAN+rVV10", "before_relaxation": {"source": "a calculated one from the Alexandria database", "space_group": "C2/m", "cell": {"a": 7.413, "b": 7.973, "c": 6.087, "beta": 91.44}, "sites": [["Tc", "4i", 0.0005, 0, 0.2304], ["Cl", "4g", 0, 0.2313, 0], ["F", "4h", 0, 0.157, 0.5], ["F", "4i", 0.2574, 0, 0.7617], ["F", "4i", 0.2585, 0, 0.2516]]}}, "values": {"formation_energy_eV_per_atom": -1.957, "energy_above_hull_meV_per_atom": 96, "cohesive_energy_eV_per_atom": 4.08, "band_gap_eV": 1.42, "gap_is_direct": false, "least_direct_gap_eV": 1.45, "density_g_per_cm3": 3.92, "volume_Å3_per_atom": 16.13, "magnetic_order": "antiferromagnetic", "kind_of_order_is_decided_in_this_method": true, "net_moment_μB_per_formula_unit": 0.0, "dimensions_of_bonding": 1, "is_polar": false, "nearest_neighbours_Å": {"Tc–F": 1.89, "Tc–Cl": 2.3}, "neighbours": {"Tc": "4 F (2 at 1.89 and 2 at 2.03 Å), 2 Cl at 2.30 Å and 1 Tc at 2.81 Å [TcF₄Cl₂ octahedron, angles 75 to 105°]", "Cl": "2 Tc at 2.30 Å (75° apart)", "F1": "2 Tc at 2.03 Å (105° apart)", "F2": "1 Tc at 1.89 Å"}, "lowest_mixture_of_other_formulas": [{"formula": "TcF4", "space_group": "Fdd2", "share_of_atoms": 0.75, "formation_energy_eV_per_atom": -2.39, "structure_is_from": "our own calculations"}, {"formula": "TcCl4", "space_group": "Pbca", "share_of_atoms": 0.25, "formation_energy_eV_per_atom": -1.039, "structure_is_from": "the Materials Project"}], "energy_above_that_mixture_meV_per_atom": 96}, "notes_on_the_results": {"notes": ["DFT reaches this structure both by itself and after a learned potential has taken the relaxation's first steps. No distortion of lower symmetry was looked for, except any that an order of spins or orbitals brings, so the crystal may be unstable against one.", "The crystal's relaxation began in space group C2/m with 10 atoms in the primitive cell, and ended within 0.03 Å of the higher symmetry of space group Cmmm.", "Through its 2 Cl and 4 F, Tc shares edges with 2 Tc.", "The strongest bonds, judged by their lengths, form chains, and the shortest contact between those is Cl–F at 2.97 Å.", "The band gap is indirect, from Γ to a point near k = (0.39, 0.01, 0.5). The least direct gap lies at a point near k = (0.39, 0.01, 0.5). Here k is in the reciprocal axes of the conventional cell."]}, "run_times": {"relaxation_and_ground_state": ["The learned potential PET-MAD, first guess at the structure, which DFT may not use (10 atoms): 14 s on 4 vCPUs (Intel Xeon).", "r²SCAN+rVV10 single point, 23 runs (10 atoms): from 7 s (60 k-points, spin-polarised) to 21 s (96 k-points, spin-polarised, light settings) on 4 vCPUs (Intel Xeon), summing to 4.6 min.", "r²SCAN+rVV10 single point, 36 runs (spin-polarised): from 4 s (20 atoms, 64 k-points, light settings) to 17 s (20 atoms, 48 k-points, light settings) on 16 vCPUs, summing to 5.3 min.", "r²SCAN+rVV10 relaxation, 41 runs: from 6 s (10 atoms, 60 k-points, spin-polarised, 2 steps) to 71 s (20 atoms, 128 k-points, spin-polarised, 2 steps) on 16 vCPUs, summing to 13 min.", "r²SCAN+rVV10 single point with band energies, 3 runs (10 atoms, 240 k-points, spin-polarised): from 15 s (bands at 17 k-points) to 22 s (bands at 80 k-points) on 16 vCPUs (Intel Xeon), summing to 55 s.", "Together these used 5.6 vCPU-hours."]}}